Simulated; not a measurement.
{"formula": "Mg2InSi", "space_group": "P2_1/m", "property": "electric field gradients and quadrupole couplings", "method": {"name": "r²SCAN", "program": "dft", "known_error": "In our tests on 74 crystals, 83 quadrupole couplings of various elements lay typically 10% from the measured ones, and within 25% four times in five, though small ones can be far off."}, "notes": ["The gradients are for atoms at rest. Vzz is the tensor's principal value of largest size. A coupling is the size of eQVzz/h, for the isotope's tabulated quadrupole moment Q (Stone, IAEA, INDC(NDS)-0833, 2021). A site's number counts its element's sites in the structure's order.", "Spin–orbit coupling is left out, which can move the gradients at and beside In. In our tests it moved some heavy elements' by next to nothing, and Bi's in Bi₂Se₃ by over half."], "caution": "Some of these results are doubtful; see the notes after them.", "values": {"sites": {"Mg1": {"Vzz_1e21_V_per_m2": 0.29, "asymmetry": 0.94, "isotope": "25Mg", "quadrupole_coupling_size_MHz": 1.37, "highest_NQR_line_MHz": 0.366}, "Mg2": {"Vzz_1e21_V_per_m2": 0.5, "asymmetry": 0.44, "isotope": "25Mg", "quadrupole_coupling_size_MHz": 2.4, "highest_NQR_line_MHz": 0.695}, "In": {"Vzz_1e21_V_per_m2": -8.77, "asymmetry": 0.41, "Vzz_axis": "towards a neighbouring Mg", "isotope": "115In", "quadrupole_coupling_size_MHz": 164, "highest_NQR_line_MHz": 26.9}, "Si": {"Vzz_1e21_V_per_m2": -1.12, "asymmetry": 0.7}}}, "structure": {"cell": {"a": 5.856, "b": 4.085, "c": 7.211, "beta": 102.79}, "sites": [["Mg", "2e", 0.1034, 0.25, 0.3832], ["Mg", "2e", 0.7518, 0.25, 0.9304], ["In", "2e", 0.5726, 0.25, 0.3343], ["Si", "2e", 0.183, 0.25, 0.7973]], "relaxed_in": "r²SCAN", "starting_structure": "a guess, made by putting other elements into a known structure and scaling its cell"}, "ground_state": {"method": "r²SCAN", "program": "dft", "energy_above_hull_meV_per_atom": 133, "magnetic_order": "none"}, "notes_on_the_results": {"notes": ["By Löwdin's projections, In's p orbital along the axis of Vzz holds 1.06 electrons, and the two across it 0.77 each on average. These counts move charge from anions to cations, so they compare only between sites with like neighbours, and to about 0.03 electron. In our tests such counts followed large changes of a gradient, but not always those of about 10%.", "At Mg1, Mg2 and Si, a coarser mesh of k-points may change the gradient by up to a quarter, or by 0.04 × 10²¹ V/m² where it is small.", "Where the asymmetry is near 1, Vzz's sign and axis say little.", "The remaining notes are on the crystal's structure and ground state.", "The crystal's relaxation moved far from the starting structure."]}, "run_times": {"this_property": ["r²SCAN single point with electric field gradients, 2 runs (8 atoms): 15 s (1,120 k-points) and 19 s (2,240 k-points) on 16 vCPUs (AMD EPYC).", "r²SCAN single point (8 atoms, 504 k-points): 11 s on 16 vCPUs (AMD EPYC).", "Together these used 12 vCPU-minutes."]}}